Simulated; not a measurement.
{"formula": "FrGdZnPo3", "space_group": "Cmcm", "property": "orbital make-up of the electronic states", "method": {"name": "r²SCAN+rVV10, with Löwdin's projections of the states", "program": "our DFT code", "known_error": "In our tests on 61 crystals, our DFT code and VASP agreed within 0.05 eV on a centre and 1 point on a share nine times in ten, but another choice of orbitals often changes a share by 10 to 60% of itself, and typically moves a centre by 0.1 eV, or by 0.3 for an early metal's d and 0.7 for a metal's p."}, "notes": ["Our DFT code projects the states on free atoms' orbitals, made orthogonal by Löwdin's method, and our own script averages over energy, so counts and shares are approximate.", "A shell's centre is the mean energy of the middle 80% of its filled states, over all its element's atoms, and its marks are the means around their 10% and 90% points. Its count includes its share of the bonds, so a formally empty shell has one too.", "In our tests against measurement (in arXiv:1505.05245 and arXiv:2007.11150), r²SCAN put the d states of Zn and Cd 1.6 to 3.2 eV too high.", "r²SCAN puts Gd's filled 4f states about 3 eV too high, and its empty ones too low.", "The shares of the highest filled and the lowest empty state are means over any states that are degenerate with them. Those within 0.3 eV can differ, since a flatter band nearby can outweigh that state.", "The rest of the states lies in shells that aren't named, such as most elements' outer s, or in no orbital, as between the atoms. At the lowest empty state it is so large that the named shells are a poor description. Most metals' empty p shells aren't projected on, so their neighbours' counts and shares take in part of that weight.", "The d shell of Gd is wide enough to take in part of the neighbours' states, so its weight in the filled states can be too high.", "These states are calculated without spin–orbit coupling, which would split Gd 4f and Po 6p, and could mix or swap the make-up of the band edges.", "The remaining notes are on the crystal's structure and ground state.", "Nearly all the compounds of Fr and Po from which the hull is built are copies of like elements' compounds, so a missing competing phase is likelier than usual.", "The ground state's band edges weren't searched for again with spin–orbit coupling, so its gap with that may be too wide. The ground state's two gaps alone don't show whether spin–orbit coupling has inverted the bands.", "Without spin–orbit coupling, the gap in r²SCAN+rVV10 of a compound of Pb, Bi or Po can be far wider than the real one, as it is in PbTe and Bi₂Te₃.", "With spin–orbit coupling a gap in r²SCAN+rVV10 is usually too narrow, unless the bands are inverted, so it needn't be nearer the real one than the gap without.", "r²SCAN+rVV10 can choose the wrong magnetic order, or give one to a crystal that really has none."], "values": {"filled_shells": {"Gd 5d": {"electrons_per_atom": 1.9, "centre_eV": -2.51, "lower_mark_eV": -9.6, "upper_mark_eV": -1.2}, "Gd 4f": {"electrons_per_atom": 7.1, "centre_eV": -5.47, "lower_mark_eV": -5.5, "upper_mark_eV": -5.4}, "Zn 3d": {"electrons_per_atom": 10.0, "centre_eV": -7.09, "lower_mark_eV": -7.1, "upper_mark_eV": -7.0}, "Po 6p": {"electrons_per_atom": 4.8, "centre_eV": -1.9, "lower_mark_eV": -3.8, "upper_mark_eV": -0.8}}, "shares_within_0.3_eV_of_the_valence_band_top_percent": {"Po 6p": 90, "Gd 4f": 4, "Gd 5d": 2, "Zn 3d": 1, "the rest": 2}, "shares_within_0.3_eV_of_the_conduction_band_bottom_percent": {"Gd 4f": 41, "Gd 5d": 20, "Po 6p": 9, "the rest": 30}, "shares_of_the_highest_filled_state_percent": {"Po 6p": 92, "Gd 4f": 6, "Zn 3d": 1, "the rest": 2}, "shares_of_the_lowest_empty_state_percent": {"Gd 5d": 22, "Po 6p": 13, "the rest": 65}}, "structure": {"cell": {"a": 4.507, "b": 17.344, "c": 11.96}, "sites": [["Fr", "4c", 0, 0.2551, 0.25], ["Gd", "4a", 0, 0, 0], ["Zn", "4c", 0, 0.5408, 0.25], ["Po", "4c", 0, 0.9412, 0.25], ["Po", "8f", 0, 0.3758, 0.5561]], "relaxed_in": "r²SCAN+rVV10", "starting_structure": "a guess, made by putting other elements into another crystal's structure, with its cell estimated from like compounds, by learned potentials and a fit to DFT's volumes"}, "ground_state": {"method": "r²SCAN+rVV10", "program": "our DFT code", "energy_above_hull_meV_per_atom": 0, "magnetic_order": "antiferromagnetic"}, "notes_on_the_results": {"notes": ["Energies are from the valence-band top, and states are counted down to −12 eV, or −17 for Gd 5d, Zn 3d and Po 6p. A shell may have gaps between its marks, so its centre is a mean and needn't be a level. Weight in a distant band can pull a mark far out, and the centre too."]}, "run_times": {"this_property": ["Our DFT code, r²SCAN+rVV10 single point with density of states (24 atoms, 3×3×3 k-mesh, 245-point k-mesh for the density of states, spin-polarised): 10 min on 16 vCPUs (Intel Xeon)."]}}